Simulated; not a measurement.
{"formula": "Sr3BN3", "space_group": "P4/mmm", "property": "point defect", "of": {"defect": "interstitial N"}, "method": {"name": "r²SCAN supercell at one k-point, searched from several starting structures in PBEsol, relaxed in VASP, given its energies by single points in our DFT code, corrected for its size, and set against HSE06's band edges", "program": "VASP 6.6.1 for the supercells' structures, with our DFT code for their energies, our DFT code for the band edges and the permittivity, and pydefect 0.10.1 for the correction", "known_error": "This sort of defect wasn't checked systematically, but donors' levels deeper than 0.1 eV were 0.4 eV from measured ones on average, and anion vacancies' 0.6 eV; formation energies were 0.5 eV off for Schottky and Frenkel pairs, nearly all in halides, and a like calculation of neutral oxygen vacancies was 0.8 eV off. All those tests but the oxygen vacancies' had VASP's energies for the supercells, and not our DFT code's. The cells weren't relaxed again in our DFT code, which would usually change the energies only slightly. A capture's relaxation and emission peak are more sensitive to that."}, "notes": ["Charges from +1 to −3 were calculated, in a supercell of 56 atoms whose images lie 10.8 Å apart. There, at one mean-value k-point, away from Γ, VASP relaxed 18 defect structures with PBEsol, and then, with r²SCAN, the best at each charge that the defect held. A relaxation stops, often at its first step in the second functional, once it is predicted to gain under 4 meV more in the first or 8 meV in the second, and that gain is counted. One that runs out of steps may have up to 50 meV left. The size correction (after Kumagai and Oba) uses a static permittivity of 17 to 21 by axis.", "N₂ is taken as no richer than at 1000 K and 1 bar, and all else is at 0 K."], "caution": "Some of these results are doubtful; see the notes after them.", "structure": {"cell": {"a": 3.825, "c": 8.395}, "sites": [["Sr", "1a", 0, 0, 0], ["Sr", "2h", 0.5, 0.5, 0.2858], ["B", "1b", 0, 0, 0.5], ["N", "1c", 0.5, 0.5, 0], ["N", "2g", 0, 0, 0.3392]], "relaxed_in": "r²SCAN", "starting_structure": "a calculated one from the Open Quantum Materials Database"}, "values": {"host_band_gap_eV": 1.33, "stable_charges": [1, 0, -1], "transition_levels": [{"charges": "+1/0", "above_valence_band_eV": 0.57, "below_conduction_band_eV": 0.75}, {"charges": "0/-1", "above_valence_band_eV": 0.75, "below_conduction_band_eV": 0.58}], "formation_energy_with_fermi_level_at_valence_band_top_eV": {"+1": 0.72, "0": 1.29, "-1": 2.04, "-2": 4.04, "-3": 5.04}, "formation_energy_with_fermi_level_in_mid_gap_eV": 1.29, "growth_for_these_energies": {"favours_the_defect": "most", "chemical_potentials_from_elements_at_0_K_eV": {"N": -1.03}, "in_equilibrium_with": ["N₂ gas at 1000 K and 1 bar"]}, "opposite_growth": {"chemical_potentials_from_elements_at_0_K_eV": {"N": -1.73}, "in_equilibrium_with": ["solid Sr₂N from the Materials Project", "solid Sr₃B₂N₄ from OQMD"], "adds_to_formation_energy_eV": 0.7}, "unpaired_electrons": {"+1": null, "0": 1, "-1": 0}, "capture_of_a_carrier": {"charge_before": -1, "captures": "hole", "zero_phonon_line_eV": 0.75, "relaxation_energy_eV": null, "mean_phonon_energy_meV": null, "huang_rhys_factor": null, "classical_barrier_to_nonradiative_capture_eV": null, "emission_peak_if_radiative_eV": null, "emission_width_at_300_K_eV": null}}, "ground_state": {"method": "r²SCAN", "program": "our DFT code", "energy_above_hull_meV_per_atom": 0, "magnetic_order": "none"}, "notes_on_the_results": {"notes": ["Aligned by the mean electrostatic potential, HSE06's valence-band top lies 0.42 eV below r²SCAN's, and its conduction-band bottom 0.02 eV above r²SCAN's, whose gap is 0.89 eV with the supercell's settings. Unless it is said below, a deep level stays put while those edges move, so its depth changes by that edge's shift.", "The formation energies and levels are from single points in our DFT code with r²SCAN, at the same k-point, on the structures that VASP relaxed: the perfect cell's and the defect's at charges of +1, 0, −1, −2 and −3, and also as the trapped hole distorts it. The elements' energies are our DFT code's too, as the chemical potentials are. The structures, the spins, the orbitals that decide which states count and the relaxation that follows a capture are VASP's. So are r²SCAN's own gap and band edges above.", "At a charge of −1, it has 1 N at 1.35 Å. At a charge of 0, with one unpaired electron and 79% of the atoms' spin on two N, it has 1 N at 1.29 Å. At a charge of +1, with two unpaired electrons and 82% of the atoms' spin on two N, it has 1 N at 1.24 Å.", "At a charge of −3 it or the atoms near it can rearrange, but the best such structure that was found misses being stable by 0.35 eV where it comes nearest: it has 2 B at 1.51 Å.", "From its element at 0 K, whatever else that would form, it costs 1.03 eV less.", "At a charge of −1 the defect can capture a hole from the valence-band top, which frees 0.75 eV. The energy that the atoms then give to phonons is uncertain, since before they move the captured carrier may lie partly in a band, so it isn't given, and nor is what follows from it. Any error in HSE06's gap passes into these energies.", "The spin isn't settled, since with no unpaired electrons the charge of +1 lies only about 0.10 eV higher than with two.", "The charge 0 is stable by only 0.09 eV, which is within this method's error, so it may not be stable at all. Each charge's spin was chosen at a k-point that splits degenerate levels, and in PBEsol unless another came close there, so a higher one may be the true one. Only its likeliest places were calculated, so a lower one may have been missed. Only the nearest neighbours are listed, so longer bonds may be left out.", "The remaining notes are on the crystal's structure and ground state.", "At its size, the gap in r²SCAN is typically 20 to 40% too narrow, by our tests, and can be under half the real one."]}, "run_times": {"this_property": ["Our DFT code, r²SCAN single point (7 atoms, 72 k-points): 6 s on 4 vCPUs (Intel Xeon).", "Our DFT code, HSE06 single point (7 atoms, 128 k-points): 18 s on 16 vCPUs (Intel Xeon).", "Our DFT code, r²SCAN single point with band energies (7 atoms, 144 k-points, bands at 4 k-points): 8 s on 4 vCPUs (Intel Xeon).", "Our DFT code, r²SCAN DFPT Γ-point phonons, permittivity and Born charges with their ground state (7 atoms, 192 k-points, 605-point k-mesh for the density and further k-points of its own for the field's response): 23 s on 16 vCPUs (AMD EPYC).", "pydefect, finite-size charge corrections, 29 runs: 2 to 4 s each on 4 vCPUs, summing to 71 s.", "Our DFT code, r²SCAN single point, 7 runs (1 k-point): from 20 s (57 atoms, charged cell) to 49 s (57 atoms, spin-polarised) on 4 vCPUs (Intel Xeon), summing to 3.9 min.", "Our DFT code, r²SCAN single point with band energies (7 atoms, 144 k-points, bands at 18 k-points): 7 s on 4 vCPUs (Intel Xeon).", "Its runs, timed or not, include those on the perfect crystal, and any on an element, but not those behind its hull of competing phases."]}}